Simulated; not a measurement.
{"formula": "K2MnCl6", "space_group": "Fm-3m", "property": "altermagnetism and spin splitting", "method": {"name": "r²SCAN+U (U = 1.7 eV on Mn)", "program": "dft", "known_error": "Its classing of a given order agreed with a second analysis for all 137 antiferromagnets in our tests, so it is as sure as the calculated order and structure."}, "notes": ["The remaining notes are on the crystal's structure and ground state.", "In our tests on five chlorides and bromides, the gap in r²SCAN with a U was up to 1.5 eV too narrow.", "r²SCAN+U can choose the wrong magnetic order, or give one to a crystal that really has none."], "structure": {"cell": {"a": 9.711}, "sites": [["K", "8c", 0.25, 0.25, 0.25], ["Mn", "4a", 0, 0, 0], ["Cl", "24e", 0.2359, 0, 0]], "relaxed_in": "r²SCAN+U (U = 1.7 eV on Mn)", "starting_structure": "a measured one from the Crystallography Open Database"}, "values": {"is_altermagnet": false, "largest_spin_moment_within_a_sphere_μB": 3.16}, "ground_state": {"method": "r²SCAN+U", "program": "dft", "energy_above_hull_meV_per_atom": 0, "magnetic_order": "antiferromagnetic"}, "notes_on_the_results": {"notes": ["In the calculated order, spins are opposed in 2/3 of the Mn–Mn pairs at 6.87 Å and in none at 9.71 Å. The real crystal's pattern can be another.", "It isn't an altermagnet, since a translation takes one spin's atoms to the other's, which makes the two spins' bands the same at every k-point. None of the orders that were searched is one."]}}